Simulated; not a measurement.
{"formula": "ScIn(PO4)2", "space_group": "I-4m2", "property": "relaxed structure and formation energy", "method": {"name": "r²SCAN", "program": "dft", "known_error": "On oxides and halides in our tests, it missed measured formation enthalpies by 0.07 eV per atom and volumes by 1% on average. Its competing phases and elements may have used any of our builds. Put on one zero, their energies agreed within 0.13 meV per atom in nine of ten, but about one magnetic run in fifty ended in another state."}, "notes": ["A learned potential took the relaxation's first steps, and DFT finished it. No distortion of lower symmetry was looked for, except any that an order of spins or orbitals brings, so the crystal may be unstable against one.", "The hull is built from a list of measured and predicted phases of these elements, in the same method. Most of those were relaxed by a learned potential and then loosely by DFT, which in a few left the potential's cell as it was.", "In our tests the cohesive energies of 22 transition metals missed by 0.4 eV per atom on average, and a compound carries its elements' errors in proportion.", "A label such as P1 counts that element's sites, in the structure's order.", "Our list of phases has no other structure of this formula, so none was compared.", "The gap in r²SCAN is typically 20 to 30% too narrow, by our tests."], "structure": {"cell": {"a": 6.642, "c": 5.847}, "sites": [["Sc", "2a", 0, 0, 0], ["In", "2c", 0, 0.5, 0.25], ["P", "2b", 0, 0, 0.5], ["P", "2d", 0, 0.5, 0.75], ["O", "8i", 0.177, 0, 0.6698], ["O", "8i", 0.319, 0, 0.0848]], "relaxed_in": "r²SCAN", "before_relaxation": {"source": "a calculated one, made by putting other elements into a structure from the Materials Project or the Crystallography Open Database and relaxing it with the learned potential PET-OMat", "space_group": "I-4m2", "cell": {"a": 6.739, "c": 5.886}, "sites": [["Sc", "2a", 0, 0, 0], ["In", "2c", 0, 0.5, 0.25], ["P", "2b", 0, 0, 0.5], ["P", "2d", 0, 0.5, 0.75], ["O", "8i", 0.1753, 0, 0.6713], ["O", "8i", 0.3198, 0, 0.0845]]}}, "values": {"formation_energy_eV_per_atom": -2.691, "energy_above_hull_meV_per_atom": 17, "cohesive_energy_eV_per_atom": 5.68, "band_gap_eV": 4.78, "gap_is_direct": true, "least_direct_gap_eV": 4.78, "density_g_per_cm3": 4.5, "volume_Å3_per_atom": 10.75, "magnetic_order": "none", "dimensions_of_bonding": 3, "is_polar": false, "nearest_neighbours_Å": {"P–O": 1.54, "Sc–O": 2.18, "In–O": 2.2}, "neighbours": {"Sc": "8 O (4 at 2.18 and 4 at 2.26 Å) [distorted ScO₈ triangular dodecahedron]", "In": "8 O (4 at 2.20 and 4 at 2.30 Å)", "P1": "4 O at 1.54 Å", "P2": "4 O at 1.54 Å", "O1": "1 P at 1.54 Å, 1 In at 2.20 Å and 1 Sc at 2.26 Å", "O2": "1 P at 1.54 Å, 1 Sc at 2.18 Å and 1 In at 2.30 Å"}, "shortest_distances_of_other_pairs_Å": {"Sc–In": 3.63}, "lowest_mixture_of_other_formulas": [{"formula": "InPO4", "space_group": "Cmcm", "share_of_atoms": 0.5, "formation_energy_eV_per_atom": -2.253, "structure_is_from": "the Materials Project"}, {"formula": "ScPO4", "space_group": "I4_1/amd", "share_of_atoms": 0.5, "formation_energy_eV_per_atom": -3.164, "structure_is_from": "the Materials Project"}], "energy_above_that_mixture_meV_per_atom": 17}, "notes_on_the_results": {"notes": ["Through its 8 O, Sc shares edges with 4 In and 2 P, and corners with 4 P. Through its 8 O, In shares edges with 4 Sc and 2 P, and corners with 4 P. Through its 4 O, P1 shares edges with 2 Sc, and corners with 4 In. Through its 4 O, P2 shares edges with 2 In, and corners with 4 Sc.", "The formation energy is relative to hcp Sc (ferromagnetic in r²SCAN, unlike the real metal; the moments lower that metal by about 40 meV per Sc atom), tetragonal In, black P (measured enthalpies usually start from red P or else from white P, which lies higher) and O₂ molecules.", "No moments survive from a start with parallel spins.", "The band gap is direct, at Γ."]}, "run_times": {"relaxation_and_ground_state": ["r²SCAN single point, 2 runs (12 atoms): 10 s (4×4×4 k-mesh, spin-polarised) and 11 s (7×7×7 k-mesh) on 4 vCPUs (AMD EPYC).", "r²SCAN relaxation (12 atoms, 4×4×4 k-mesh, 6 steps): 11 s on 4 vCPUs (AMD EPYC).", "r²SCAN single point with band energies, 3 runs (12 atoms, 4×4×4 k-mesh): from 6 s (bands at 8 k-points) to 13 s (bands at 59 k-points) on 4 vCPUs (AMD EPYC), summing to 27 s.", "Together these used 3.9 vCPU-minutes."]}}